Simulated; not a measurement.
{"formula": "MnRuRh6", "space_group": "P4/mmm", "property": "electric field gradients and quadrupole couplings", "method": {"name": "r²SCAN", "program": "dft", "known_error": "In our tests on 74 crystals, none a known magnet or with a U, 83 quadrupole couplings lay typically 10% from the measured ones, but small ones can be far off, and in four salts with nearly degenerate d orbitals Fe's Mössbauer splittings were mostly 1.6 to 3 times too large."}, "notes": ["The gradients are for atoms at rest. Vzz is the tensor's principal value of largest size. A coupling is the size of eQVzz/h, for the isotope's tabulated quadrupole moment Q (Stone, IAEA, INDC(NDS)-0833, 2021). A site's number counts its element's sites in the structure's order.", "The remaining notes are on the crystal's structure and ground state.", "r²SCAN can give a metal moments that are too large, or that the real one lacks, and can choose the wrong order."], "caution": "Some of these results are doubtful; see the notes after them.", "structure": {"cell": {"a": 5.374, "c": 3.797}, "sites": [["Mn", "1a", 0, 0, 0], ["Ru", "1c", 0.5, 0.5, 0], ["Rh", "2f", 0, 0.5, 0], ["Rh", "4k", 0.2532, 0.2532, 0.5]], "relaxed_in": "r²SCAN", "starting_structure": "a calculated one from the Alexandria database"}, "values": {"sites": {"Mn": {"Vzz_1e21_V_per_m2": -0.73, "asymmetry": 0.54, "Vzz_axis": "at right angles to c (towards a neighbouring Rh)", "isotope": "55Mn", "quadrupole_coupling_size_MHz": 5.86, "highest_NQR_line_MHz": 1.67}, "Ru": {"Vzz_1e21_V_per_m2": 1.19, "asymmetry": 0.47, "isotope": "101Ru", "quadrupole_coupling_size_MHz": 13.3, "highest_NQR_line_MHz": 3.83}, "Rh1": {"Vzz_1e21_V_per_m2": 3.58, "asymmetry": 0.68}, "Rh2": {"Vzz_1e21_V_per_m2": -1.57, "asymmetry": 0.34}}}, "ground_state": {"method": "r²SCAN", "program": "dft", "energy_above_hull_meV_per_atom": 13, "magnetic_order": "antiferromagnetic"}, "notes_on_the_results": {"notes": ["By Löwdin's projections, Mn's d orbitals hold 5.49 electrons, and dxy + dx²−y² − (dxz + dyz)/2 − dz² is −0.03, with z along the axis of Vzz. These counts move charge from anions to cations, so they compare only between sites with like neighbours, and to about 0.03 electron. A positive imbalance makes Vzz more positive, but uneven p orbitals, which aren't counted, often outweigh it.", "At Ru, Rh1 and Rh2, a coarser mesh of k-points may change the gradient by up to a quarter, or by 0.04 × 10²¹ V/m² where it is small.", "The gradients are those of the magnetic state, whose order, uneven filling of the orbitals or slight distortion can give a site a gradient or an asymmetry that the structure's symmetry forbids. Where it makes a site's atoms differ, the largest is given. Vzz runs from +2.07 to +3.58 at Rh1. An NQR line leaves out the hyperfine field of that order, which would split it."]}, "run_times": {"this_property": ["r²SCAN single point with electric field gradients, 2 runs (16 atoms, spin-polarised): 30 s (420 k-points) and 61 s (840 k-points) on 16 vCPUs (AMD EPYC).", "r²SCAN single point (16 atoms, 420 k-points, spin-polarised): 40 s on 16 vCPUs (AMD EPYC).", "Together these used 35 vCPU-minutes."]}}